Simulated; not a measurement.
{"formula": "ZnInF3", "space_group": "Cmcm", "property": "dielectric response", "method": {"name": "r²SCAN perturbation theory for the field, and r²SCAN+rVV10 finite displacements for the vibrations, at 0 K", "program": "dft", "known_error": "In our tests against measurements, in r²SCAN, electronic permittivities of main-group and closed-shell compounds were typically 4% too high (65 crystals)."}, "notes": ["In our tests on crystals that have gaps under 1.5 eV and no Pb or Bi, the electronic permittivity was up to 40% off.", "The indices and the reflectance, at normal incidence, hold well below the gap and above the vibrations, and the polarisability is by Clausius and Mossotti's relation. A single permittivity is a mean over directions, and the single index and the reflectance follow from the mean electronic permittivity. The principal indices are listed lowest first, and the birefringence is their spread.", "Tensors have x along a and y in the plane of a and b, and a Born tensor is that of the atom at its site's listed position, with a row for each direction of the field. An element's sites are numbered in the structure's order.", "The listed frequencies are harmonic, at Γ and transverse, with each degenerate set given once. Stability away from Γ wasn't calculated."], "caution": "Some of these results are doubtful; see the notes after them.", "structure": {"cell": {"a": 3.033, "b": 12.036, "c": 7.933}, "sites": [["Zn", "4a", 0, 0, 0], ["In", "4c", 0, 0.2834, 0.25], ["F", "4c", 0, 0.9673, 0.25], ["F", "8f", 0, 0.3876, 0.514]], "relaxed_in": "r²SCAN+rVV10", "starting_structure": "a calculated one from the Alexandria database"}, "values": {"static_permittivity": null, "electronic_permittivity": 39.1, "ionic_permittivity": null, "refractive_index": 6.26, "principal_refractive_indices": [1.838, 1.979, 10.494], "birefringence": 8.656, "reflectance_below_the_gap": 0.525, "electronic_polarisability_Å3_per_formula_unit": 16.0, "static_permittivity_tensor": null, "electronic_permittivity_tensor": [[110, 0, 0], [0, 3.38, 0], [0, 0, 3.92]], "born_charges_e": [{"site": "Zn", "mean": 2.39, "tensor": [[2.37, 0, 0], [0, 2.52, -0.35], [0, -0.39, 2.28]]}, {"site": "In", "mean": 1.93, "tensor": [[1.67, 0, 0], [0, 2.01, 0], [0, 0, 2.12]]}, {"site": "F1", "mean": -1.81, "tensor": [[-2.36, 0, 0], [0, -1.53, 0], [0, 0, -1.53]]}, {"site": "F2", "mean": -1.26, "tensor": [[-0.84, 0, 0], [0, -1.5, -0.15], [0, -0.23, -1.44]]}], "infrared_active_frequencies_cm-1": [16, 64, 111, 136, 142, 187, 194, 219, 305, 311, 313, 317, 428], "permittivity_that_each_adds": null, "other_optical_frequencies_cm-1": [15, 73, 81, 97, 112, 135, 207, 217, 220, 224, 262, 309, 385, 468], "highest_polar_longitudinal_frequency_cm-1": 455}, "ground_state": {"method": "r²SCAN+rVV10", "program": "dft", "energy_above_hull_meV_per_atom": 62, "magnetic_order": "none"}, "notes_on_the_results": {"notes": ["Light that passes straight through the layers has indices of 1.979 and 10.494, which differ by 8.515. The least direct gap is only 0.44 eV in r²SCAN+rVV10, whose gaps are usually too narrow, so the electronic permittivity and the figures that grow with it may be too large. In our tests r²SCAN's ε∞ was 7% above measurement in GaAs, but 29% in Cu₂O, whose band edge has d states.", "The static permittivity is too unsure to count as a result. A polar vibration, at 16 cm⁻¹, is too near zero to tell whether the crystal would distort, since for such a vibration a real frequency under 20 cm⁻¹ can't be told from an imaginary one. As calculated, the static permittivity would be 330 along a, 13.7 along b and 15.4 along c, with a mean of 120. The polar vibrations' mean frequency, weighted by what each adds and taken over inverse squares, is only roughly 18 cm⁻¹.", "The lowest optical vibration's kinetic energy is 99% In, and the highest one's 99% F.", "The structure's symmetry forbids piezoelectricity.", "The remaining notes are on the crystal's structure and ground state.", "In r²SCAN+rVV10, a gap as narrow as this crystal's is often half the real one, or less."]}, "run_times": {"this_property": ["r²SCAN+rVV10 finite-difference Γ-point phonons with their ground state, 2 runs (10 atoms): 91 s (270 k-points) and 5.2 min (1,000 k-points) on 16 vCPUs (Intel Xeon).", "r²SCAN DFPT permittivity and Born charges with their ground state (10 atoms, 270 k-points, 3,430-point k-mesh for the density and further k-points of its own for the field's response): 53 s on 16 vCPUs (AMD EPYC).", "Together these used 2.0 vCPU-hours."]}}